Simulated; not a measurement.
{"formula": "Zr2TiGa", "space_group": "P4/mmm", "property": "magnetic moments under pressure", "method": {"name": "r²SCAN, from cells of slightly less and more volume with the shape and atoms relaxed, at 0 K", "program": "dft", "known_error": "In our tests of r²SCAN on three strongly magnetic metals, the net moment's fall with pressure was within 12% of the measured one in two of them, but three times too small in YFe₂, and in 29 crystals whose d ln m/d ln V was 1 or more, another meta-GGA found no magnetic order in half, and typically differed by a factor of two in the rest."}, "caution": "The crystal's structure or ground state is in some doubt; see the notes after the results.", "structure": {"cell": {"a": 4.5, "c": 3.863}, "sites": [["Zr", "2e", 0, 0.5, 0.5], ["Ti", "1a", 0, 0, 0], ["Ga", "1c", 0.5, 0.5, 0]], "relaxed_in": "r²SCAN", "starting_structure": "a calculated one from the Alexandria database"}, "values": {"log_moment_slope_with_log_volume": 1.01, "hydrostatic_bulk_modulus_GPa": 101}, "ground_state": {"method": "r²SCAN", "program": "dft", "energy_above_hull_meV_per_atom": 66, "magnetic_order": "antiferromagnetic"}, "notes_on_the_results": {"notes": ["With 2% less and more volume (steps of 0.02 in ln V), and the shape and atoms relaxed, in the same magnetic order, the pressure changes by +2.08 and −1.95 GPa, which is a bulk modulus of 101 GPa. Each 1% of volume changes a by 0.40% and c by 0.19%.", "The integral of the spin density's size, which is 0.70 μB per atom, changes by −2.14% when squeezed and by +1.90% when stretched, so d ln m/d ln V is 1.01.", "The remaining notes are on the crystal's structure and ground state.", "Only some starts reach its moments, and DFT often gives such a metal moments that the real one lacks, so this one's may not be real."]}, "run_times": {"this_property": ["r²SCAN relaxation in a fixed cell, 5 runs (8 atoms, 576 k-points, spin-polarised, 1 step): 8 to 28 s each on 16 vCPUs, summing to 90 s."]}}